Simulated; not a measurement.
{"formula": "CaGeO3", "space_group": "I4_1/a", "property": "refractive index and optical absorption", "method": {"name": "r²SCAN by independent particles, moved to HSE06's gap, without excitons, local fields, phonons or spin–orbit coupling", "program": "dft", "known_error": "In our tests on 54 crystals with direct gaps over 1.2 eV, it missed the refractive index measured below the gap by 3% on average, while Abbe numbers were about a quarter too high, and absorption near the edge was often only half the measured."}, "notes": ["The remaining notes are on the crystal's structure and ground state.", "The measured crystal that matches it was made under high pressure, and may be only metastable at normal pressure.", "The gap in r²SCAN is typically 20 to 30% too narrow, by our tests."], "values": {"refractive_index_at_long_wavelengths": 1.8, "electronic_permittivity": 3.25, "refractive_index_at_589_nm": 1.83, "birefringence_at_long_wavelengths": 0.0, "birefringence_at_589_nm": 0.001, "abbe_number": 48, "onset_of_direct_absorption_at_1_per_μm_eV": 4.9, "onset_above_band_gap_eV": 0.32, "onset_of_direct_absorption_at_10_per_μm_eV": 5.86, "direct_absorption_at_589_nm_per_μm": 0, "efficiency_of_an_ideal_solar_cell_0.5_μm_thick_by_direct_absorption_percent": 0.0}, "structure": {"origin_choice": 2, "cell": {"a": 12.519, "c": 12.363}, "sites": [["Ca", "8c", 0, 0, 0], ["Ca", "8e", 0, 0.25, 0.373], ["Ca", "16f", 0.1244, 0.0034, 0.2473], ["Ge", "4a", 0, 0.25, 0.125], ["Ge", "4b", 0, 0.25, 0.625], ["Ge", "8d", 0, 0, 0.5], ["Ge", "16f", 0.1266, 0.0148, 0.7429], ["O", "16f", 0.0305, 0.0666, 0.8292], ["O", "16f", 0.0406, 0.1468, 0.5346], ["O", "16f", 0.0423, 0.4569, 0.3606], ["O", "16f", 0.0677, 0.3332, 0.0331], ["O", "16f", 0.1391, 0.4739, 0.5563], ["O", "16f", 0.1717, 0.0384, 0.0503]], "relaxed_in": "r²SCAN", "starting_structure": "a measured one from the Crystallography Open Database"}, "ground_state": {"method": "r²SCAN", "program": "dft", "energy_above_hull_meV_per_atom": 0, "magnetic_order": "none"}, "notes_on_the_results": {"notes": ["Every transition is moved up by 1.14 eV, which makes the least direct gap 4.65 eV, as in HSE06. The band gap in HSE06 is 4.58 eV, and without phonons nothing is absorbed between the two.", "The transition across r²SCAN's least direct gap, at Γ, is weak: its Kane energy 2|p|²/m is 0.48 eV, as a mean over polarisations (0.72 across c and 0.00 along c). That is summed over the 2 transitions within about 0.03 eV of the lowest. The first transition at that point whose mean Kane energy is 1 eV or more lies 0.37 eV higher.", "The polarisations' onsets lie close together: their spread, from where one reaches 1 per μm to where all do, is 0.07 eV.", "Up to 12 eV, the mean ε₂, smoothed, has a peak of 4.4 at 10.9 eV.", "The onsets share the error of HSE06's gap. In our tests on crystals other than halides to which it gave 4 to 6 eV, HSE06 missed 14 measured band gaps by 0.4 eV on average, nearly always too narrow, and 28 edges of absorption by as much, either way."]}, "run_times": {"this_property": ["HSE06 single point with band energies (80 atoms, 4 k-points, bands at 2 k-points): 59 s on 32 vCPUs (AMD EPYC).", "r²SCAN single point with independent-particle optics, 2 runs (80 atoms, 3×3×3 k-mesh): 75 s (1 k-point for the optics, 209 empty bands) and 21 min (297 empty bands) on 16 vCPUs (AMD EPYC).", "Together these used 6.5 vCPU-hours."]}}